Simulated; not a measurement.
{"title": "the first reaction of Br₂ near the Ge–Si back bond of (*Si)GeBr₃, on Si(111), with one H on each top Si atom", "sort": "an etchant's first reaction at a bond", "process": "chemical etching, by neutral molecules or atoms in a vacuum, with no ions, light or solvent", "equation": "the surface + Br₂(g) → Br (on a further Si44) + Br (on a further Si54), with the surface's Si42–Si54 parted, and Si42–H71 formed", "notation": "A star marks an atom that is bound to the rest of the solid, a dot a dangling bond, and (g) one molecule or atom in the gas.", "surface": "Si(111), with one H on each top Si atom. In place of one H, a further Ge atom with Br, Br and Br was bound to the surface.", "molecules": ["Br₂, bromine"], "method": {"slab": "The slab was cut from the bulk crystal, with 3 bilayers and an H-capped back. The lowest bilayer and its H are held. For this record DFT relaxed all but the 27 held atoms of the slab's 75 (GeSi₅₄H₁₇Br₃), in a periodic cell of 11.53 by 11.53 Å at 120° (1.15 nm²) that is 27.5 Å high. The cell's sides and the held atoms' places were set beforehand, with our DFT code, another plane-wave PAW code.", "dft": "Plane-wave PAW DFT in VASP 6.6.1, with a cutoff of 500 eV, a 2×2 mesh of k-points shifted from Γ by 0.5 and 0.5 of a step, Gaussian smearing of 0.01 eV and a dipole correction. Each gas is one molecule in a box, at the same cutoff. The PAW datasets are VASP's Br_GW, Ge_d, H_GW and Si, whose projectors are applied in real space on slabs. Structures were converged on r²SCAN+rVV10's own forces, to 0.03 eV/Å unless a doubt says otherwise, by our optimiser, in which a learned potential only chooses the next point. Each energy is then a single point from a fresh start, with its total moment held at a whole number. Where a closed shell on a slab had orbitals that polarise easily, or a narrow gap, a start with opposed moments was tried too, and a triplet if that won, if the gap was narrow or, in r²SCAN+rVV10, if one atom had filled and empty levels close together. A molecule with a small gap was tried at other total moments. Other methods began from r²SCAN+rVV10's moments, and on a slab kept an open shell's total. The lowest state is given, and that search can miss a lower one. The values in HSE06-D3(BJ), rev-vdW-DF2 and RPBE are such single points on r²SCAN+rVV10's structures, and not those methods' own minima or saddles. RPBE has no dispersion term, so can put a state that dispersion binds, as it does a large adsorbed molecule, far too high. Short launches in RPBE start each run, seed its spins, and print the charges of r²SCAN+rVV10's orbitals, which they then hold still. Their energies and forces, of which VASP can warn, aren't used. HSE06's exact exchange is on VASP's coarser grid (PRECFOCK = Fast), which by an estimate puts about 1% of such cases off by 0.02 to 0.05 eV, or over 10% of a small value.", "search": "Paths were searched with the potential PET-MAD (PET-MAD-S 1.6, learned from r²SCAN without spin), with D3(BJ) added. From 3 choices of reacting atoms it relaxed 112 poses with the bonds half made, tried to climb from 20 of them to saddles, and drove the bonds from 10 other starts, and found 8 paths, repeats included. The choices were of these sorts: end on; side on. 3 of the lowest paths were then tried in DFT. The record gives one that runs downhill from the gas if there is one, and otherwise the lowest, preferring those without side reactions. Each saddle has a negative curvature in DFT, and was followed down on both sides. A lower path, or another reaction altogether, may exist. Any barrier between the gas and the path's start wasn't searched for in DFT. Beside those counts, a second search from 40 new starts, with another learned potential, offered DFT no further path. Paths that begin after some other reaction were refused.", "zero_point_terms": "They are harmonic, from the vibrations of 14 atoms at and around the reacting bonds, with all the others held. DFT's are from central differences of 0.03 Å, which soften the turning of an X–H, so that a free H₂'s or HF's reads up to about 200i cm⁻¹. "}, "known_errors": ["Where 17 saddles from the same search were set against experiments, mostly for small molecules on silicon and metals, r²SCAN+rVV10's energy from the gas was off by 0.38 eV on average (70% of their mean size), and too low in 16. Against seven measured activation energies of eliminations from silanes, halodisilanes and germanes in the gas, r²SCAN+rVV10 with zero-point terms was off by 0.18 eV on average (8%), and missed our mark on the changes between like reactions (0.28 eV off, or about 100% of their mean size). On those molecules ωB97M-V (7%) and CCSD(T) (5%) met our marks. The highest step of one atom's removal didn't predict the measured activation energies of eight whole etches of Si and SiO₂, and missed our mark. Three of those, all by halogens or their atoms, had a stage for which no path to a stable product was found, and the other five were off by 0.8 eV on average (about 80%). These checks, and any counts of repeated searches, are from calculations in our DFT code, another code. The quickest 26 of 28 steps that were searched afresh in both codes had the same sort of outcome, though in one a search found only a part of the path. Their r²SCAN+rVV10 barriers and other energies differed by a mean 0.018 eV (under 2%), and by at most 0.05 eV but for two reaction energies (0.13 and 0.28 eV), whose searches probably found different products. The other 2 weren't compared.", "In a random 44 steps with a whole barrier, a harder search from another seed moved that by a mean 0.04 eV (3%), and lowered no highest saddle by over 0.05 eV, but in two it found only a barrier 0.3 or 0.5 eV (5 or 48%) higher. Of eight with a partial or stray path, it lowered one by 1.05 eV (75% of those barriers' mean). Of 11 with no barrier, it gave a saddle in one. ", "Energies are electronic ones, extrapolated to no smearing, with no zero-point, thermal or entropy terms and no spin–orbit coupling. They hold for this slab and coverage, and the slab's size wasn't varied for this case.", "Only this bond was searched, so the etchant may react more easily at another. "], "doubts": ["Some of these results are doubtful; see the notes after them."], "reacting_bonds": {"mechanism_searched": "A search for the cleavage of just this bond found no path from the whole etchant and surface. So this one asked only for one Br–Br bond's parting beside it, and the equation tells what followed.", "how_the_search_began": "side on", "bonds_to_break": ["Br76–Br77"], "pairs_that_the_search_drew_together": ["Ge72–Br76", "Si46–Br77"], "bonds_free_to_break_or_stay": ["Ge72–Si46"]}, "outcome": "One saddle was found on the path.", "values": [{"quantity": "barrier", "definition": "The energy of the saddle less that of the adsorbed complex. The path itself starts 0.04 eV above the latter, and no barrier between those two was calculated.", "eV": {"r²SCAN+rVV10": 0.8, "HSE06-D3(BJ)": 1.0, "rev-vdW-DF2": 0.72, "RPBE": 1.02}, "agreement": "The slab's 3 methods with dispersion span 0.28 eV, or 35% of r²SCAN+rVV10's value.", "zero_point_term_to_add_eV": {"r²SCAN+rVV10": -0.06}}, {"quantity": "saddle's energy from the gas", "definition": "The energy of the saddle less that of the reactants apart. It's negative where the saddle lies below the gas's level.", "eV": {"r²SCAN+rVV10": 0.42, "HSE06-D3(BJ)": 0.55, "rev-vdW-DF2": 0.28, "RPBE": 1.14}, "agreement": "The slab's 3 methods with dispersion agree on the sign, and span 0.27 eV, or 64% of r²SCAN+rVV10's value. RPBE, without dispersion, has the same sign as r²SCAN+rVV10.", "zero_point_term_to_add_eV": {"r²SCAN+rVV10": -0.05}}, {"quantity": "reverse barrier", "definition": "The energy of the saddle less that of the path's end.", "eV": {"r²SCAN+rVV10": 0.47, "HSE06-D3(BJ)": 0.62, "rev-vdW-DF2": 0.35, "RPBE": 0.31}, "agreement": "The slab's 3 methods with dispersion span 0.27 eV, or 57% of r²SCAN+rVV10's value.", "zero_point_term_to_add_eV": {"r²SCAN+rVV10": -0.03}}, {"quantity": "largest rise", "definition": "Each method's own largest rise from one state to a later one, between the reactants and the products, among the states that it calculated. In r²SCAN+rVV10 it's from the adsorbed complex to the saddle.", "eV": {"r²SCAN+rVV10": 0.8, "HSE06-D3(BJ)": 1.0, "rev-vdW-DF2": 0.72, "RPBE": 1.14}, "agreement": "The slab's 3 methods with dispersion span 0.28 eV, or 35% of r²SCAN+rVV10's value.", "zero_point_term_to_add_eV": {"r²SCAN+rVV10": -0.06}}, {"quantity": "adsorption energy", "definition": "The energy of the adsorbed complex less that of the reactants apart. It's negative where the gas binds, before it reacts. Only places near the reacting sites were searched.", "eV": {"r²SCAN+rVV10": -0.38, "HSE06-D3(BJ)": -0.46, "rev-vdW-DF2": -0.44, "RPBE": 0.12}, "agreement": "The slab's 3 methods with dispersion agree on the sign, and span 0.08 eV, or 21% of r²SCAN+rVV10's value. RPBE, without dispersion, has the opposite sign to r²SCAN+rVV10.", "zero_point_term_to_add_eV": {"r²SCAN+rVV10": 0.01}}, {"quantity": "reaction energy", "definition": "The energy of the path's end less that of the reactants apart. It's negative where the step releases energy. The product is the minimum in which this path ends, and may not be the lowest.", "eV": {"r²SCAN+rVV10": -0.05, "HSE06-D3(BJ)": -0.08, "rev-vdW-DF2": -0.07, "RPBE": 0.83}, "agreement": "The slab's 3 methods with dispersion agree on the sign, and span 0.03 eV. RPBE, without dispersion, has the opposite sign to r²SCAN+rVV10.", "zero_point_term_to_add_eV": {"r²SCAN+rVV10": -0.02}}], "rate_constants": {"about": "log₁₀ of rates in s⁻¹ over one saddle at one site, by harmonic transition-state theory. Each takes its method's energies, and r²SCAN+rVV10's quantum vibrations of the atoms that the zero-point terms cover, with those under 50 cm⁻¹ raised to that. The spread is that of the methods with dispersion. It isn't the whole error, since tunnelling, other paths, anharmonic motion and the other atoms' entropy are left out. None is given where a barrier is too low for the theory, or from a molecule that the method binds by under 3kT. They haven't been checked against measurements, and aren't rates of growth or etching.", "tables": [{"of": "From the gas over the saddle. It's for a free site and an ideal gas at 1 Torr, and holds while adsorbed molecules mostly desorb again. None is given where they would mostly fill the site.", "rates": [{"celsius": 25, "log10_per_second": {"r²SCAN+rVV10": -4.4, "HSE06-D3(BJ)": -6.7, "rev-vdW-DF2": -2.2, "RPBE": -16.7}, "spread_in_decades": 4.5}, {"celsius": 250, "log10_per_second": {"r²SCAN+rVV10": -1.3, "HSE06-D3(BJ)": -2.6, "rev-vdW-DF2": 0.0, "RPBE": -8.3}, "spread_in_decades": 2.6}, {"celsius": 600, "log10_per_second": {"r²SCAN+rVV10": 0.6, "HSE06-D3(BJ)": -0.2, "rev-vdW-DF2": 1.3, "RPBE": -3.6}, "spread_in_decades": 1.5}]}, {"of": "From the adsorbed complex over the saddle. The molecule can desorb instead, so this doesn't rank gases by how readily they react.", "rates": [{"celsius": 25, "log10_per_second": {"r²SCAN+rVV10": 0.0, "HSE06-D3(BJ)": -3.4, "rev-vdW-DF2": 1.4, "RPBE": null}, "spread_in_decades": 4.8}, {"celsius": 250, "log10_per_second": {"r²SCAN+rVV10": 5.6, "HSE06-D3(BJ)": 3.6, "rev-vdW-DF2": 6.3, "RPBE": null}, "spread_in_decades": 2.7}, {"celsius": 600, "log10_per_second": {"r²SCAN+rVV10": 8.6, "HSE06-D3(BJ)": 7.4, "rev-vdW-DF2": 9.0, "RPBE": null}, "spread_in_decades": 1.6}]}, {"of": "Backwards from the path's end over the saddle.", "rates": [{"celsius": 25, "log10_per_second": {"r²SCAN+rVV10": 5.1, "HSE06-D3(BJ)": 2.5, "rev-vdW-DF2": 7.2, "RPBE": 7.9}, "spread_in_decades": 4.7}, {"celsius": 250, "log10_per_second": {"r²SCAN+rVV10": 8.5, "HSE06-D3(BJ)": 7.0, "rev-vdW-DF2": 9.6, "RPBE": 10.0}, "spread_in_decades": 2.6}, {"celsius": 600, "log10_per_second": {"r²SCAN+rVV10": 10.2, "HSE06-D3(BJ)": 9.3, "rev-vdW-DF2": 10.9, "RPBE": 11.2}, "spread_in_decades": 1.6}]}]}, "states": {"about": "All of these are r²SCAN+rVV10's, unless a key names another method. An atom's number is its place in the cell, and a bonded neighbour is any atom within about 1.3 times the sum of the covalent radii, which at a saddle can be a mere contact. Energies count from the surface before the step, with any arriving gas far away. An imaginary wavenumber is from DFT's curvature along a direction that the optimiser's model gave, so its size is roughly a lower limit. Stiff vibrations are the harmonic ones above 1300 cm⁻¹, of the atoms around the reacting bonds alone. A slab's gap and edges are those of the whole thin slab at its k-points, surface states and underside included, so they aren't the material's own. Those points omit Γ, so they can overstate even the slab's gap, and serve only to compare states. Where a molecule has no bound empty level, its LUMO is a state of its box. The dipole is the whole cell's, and is positive where its positive end is on top. Bader's charges are left out where their basins were doubtful, and on a slab with covalent bonds between like atoms, where their signs can mislead. Hirshfeld's are on another scale, and are usually several times smaller. ", "in_order": [{"state": "the surface before the step", "is": "a minimum", "lengths_Å": {"Ge72–Si46": 2.42}, "stiff_vibrations_per_cm": [2182], "bonded_neighbours_Å": {"Si46": "Si45 2.35, Si37 2.35, Si43 2.35, Ge72 2.42", "Ge72": "Br75 2.32, Br74 2.32, Br73 2.32, Si46 2.42"}, "hirshfeld_charges_e": {"Si46": 0.02, "Ge72": 0.24}, "gap_eV": {"r²SCAN+rVV10": 1.43, "HSE06-D3(BJ)": 1.85}, "band_edges_from_the_vacuum_eV": {"r²SCAN+rVV10": {"highest_filled": -5.66, "lowest_empty": -4.23}, "HSE06-D3(BJ)": {"highest_filled": -5.91, "lowest_empty": -4.06}}, "dipole_e_Å": -0.38}, {"state": "the arriving gas", "is": "a molecule of Br₂", "lengths_Å": {"Br76–Br77": 2.29}, "bonded_neighbours_Å": {"Br76": "Br77 2.29", "Br77": "Br76 2.29"}, "hirshfeld_charges_e": {"Br76": 0.0, "Br77": 0.0}, "homo_lumo_gap_eV": {"r²SCAN+rVV10": 2.64, "HSE06-D3(BJ)": 3.7}}, {"state": "the adsorbed complex", "is": "a minimum off the path, the lowest that was found with the gas whole, which may lie at another site", "energy_eV": -0.38, "lengths_Å": {"Br76–Br77": 2.32, "Br76–Br75": 3.16, "Br76–Br73": 3.79}, "stiff_vibrations_per_cm": [2205], "bonded_neighbours_Å": {"Br73": "Ge72 2.31", "Br75": "Ge72 2.35", "Br76": "Br77 2.32", "Br77": "Br76 2.32"}, "hirshfeld_charges_e": {"Br73": -0.07, "Br75": -0.05, "Br76": 0.02, "Br77": -0.01}, "gap_eV": {"r²SCAN+rVV10": 1.27, "HSE06-D3(BJ)": 1.85}, "dipole_e_Å": -0.43}, {"state": "the path's start", "is": "a minimum", "energy_eV": -0.35, "lengths_Å": {"Br76–Br77": 2.33, "Ge72–Br76": 5.72, "Si46–Br77": 5.16, "Ge72–Si46": 2.42}}, {"state": "the saddle", "is": "a saddle", "energy_eV": 0.42, "lengths_Å": {"Br76–Br77": 2.71, "Ge72–Br76": 5.58, "Si46–Br77": 4.73, "Ge72–Si46": 2.42}, "imaginary_wavenumber_per_cm": 373, "stiff_vibrations_per_cm": [1931], "bonded_neighbours_Å": {"Si46": "Si45 2.35, Si43 2.35, Si37 2.35, Ge72 2.42", "Ge72": "Br73 2.30, Br75 2.31, Br74 2.31, Si46 2.42", "Br76": "Br77 2.71", "Br77": "Si54 2.37, Br76 2.71"}, "hirshfeld_charges_e": {"Si46": 0.01, "Ge72": 0.24, "Br76": -0.24, "Br77": 0.03}, "gap_eV": {"r²SCAN+rVV10": 1.04, "HSE06-D3(BJ)": 1.43}, "dipole_e_Å": -0.91, "other_bonds_since_the_reactants": "Si54–Br77 formed"}, {"state": "the path's end", "is": "a minimum", "energy_eV": -0.05, "lengths_Å": {"Br76–Br77": 4.16, "Ge72–Br76": 5.79, "Si46–Br77": 4.6, "Ge72–Si46": 2.46}, "stiff_vibrations_per_cm": [2048], "bonded_neighbours_Å": {"Si46": "Si45 2.35, Si43 2.36, Si37 2.37, Ge72 2.46", "Ge72": "Br73 2.30, Br75 2.31, Br74 2.31, Si46 2.46", "Br76": "Si44 2.74", "Br77": "Si54 2.20"}, "hirshfeld_charges_e": {"Si46": 0.03, "Ge72": 0.24, "Br76": -0.26, "Br77": 0.02}, "gap_eV": {"r²SCAN+rVV10": 1.32, "HSE06-D3(BJ)": 1.77}, "dipole_e_Å": -0.7, "other_bonds_since_the_reactants": "Si42–H71, Si44–Br76 and Si54–Br77 formed, and Si42–Si54 parted"}]}, "structures": {"about": "Positions in Å of the reacting groups and the atoms that hold them, with the vacuum along +z. The minima and saddles are r²SCAN+rVV10's. The slab is periodic in its plane, so two bonded atoms may be printed a cell apart.", "the path's start": "Si37 5.78 5.56 13.80; Si43 1.90 5.56 13.80; Si44 5.76 -1.11 13.74; Si45 3.86 2.21 13.83; Si46 3.84 4.45 14.53; Si54 1.90 1.10 14.50; Ge72 3.82 4.51 16.95; Br73 5.60 3.36 17.90; Br74 3.92 6.63 17.87; Br75 1.91 3.59 17.88; Br76 5.09 -0.86 18.47; Br77 3.34 0.14 17.32", "the saddle": "Si37 5.77 5.57 13.81; Si43 1.89 5.58 13.81; Si44 5.73 -1.10 13.76; Si45 3.87 2.27 13.78; Si46 3.82 4.48 14.56; Si54 2.12 0.98 14.64; Ge72 3.81 4.52 16.98; Br73 5.51 3.30 17.93; Br74 3.99 6.65 17.83; Br75 1.83 3.73 17.87; Br76 5.02 -0.81 18.17; Br77 3.03 0.36 16.74", "the path's end": "Si37 5.76 5.57 13.83; Si43 1.91 5.53 13.79; Si44 5.78 -1.14 14.27; Si45 3.97 2.25 13.77; Si46 3.83 4.44 14.61; Si54 2.29 0.86 14.60; Ge72 3.85 4.52 17.07; Br73 4.93 2.81 18.18; Br74 4.89 6.42 17.89; Br75 1.72 4.63 17.95; Br76 5.74 -1.16 17.01; Br77 2.07 0.78 16.78"}, "notes_on_the_results": {"doubts": ["By the path's end, Si42–Si54 parted too. The search didn't ask for that, and the energies include it."]}, "run_times": ["relaxations with the learned potential PET-MAD and D3(BJ) (75 atoms): 36 s on 8 vCPUs (AMD EPYC).", "r²SCAN+rVV10 relaxation in VASP, with the learned potential PET-MAD choosing the steps, 2 runs (75 atoms): 478 to 625 s each on 16 vCPUs (AMD EPYC).", "r²SCAN+rVV10 single point in VASP, after a rough start in RPBE, 17 runs (72 to 77 atoms): 234 to 2,076 s each on 32 vCPUs (AMD EPYC, Intel Xeon).", "search for the step's paths with the learned potential PET-MAD and D3(BJ), 2 runs (77 atoms): 1,983 to 4,573 s each on 16 vCPUs (AMD EPYC, Intel Xeon).", "starts for a second search with the learned potential PET-MAD and D3(BJ), 2 runs (77 atoms): 129 to 134 s each on 8 vCPUs (Intel Xeon).", "searches for saddles and their ends with a learned potential, and not DFT, 2 runs (77 atoms): 201 to 204 s each on one shared H100.", "r²SCAN+rVV10 relaxation in VASP, with the learned potential PET-MAD choosing the steps, 12 runs (72 to 77 atoms): 232 to 1,349 s each on 32 vCPUs (AMD EPYC, Intel Xeon).", "r²SCAN+rVV10 relaxation of a molecule in VASP, with the learned potential PET-MAD choosing the steps, 3 runs (2 to 5 atoms): 109 to 223 s each on 8 vCPUs (AMD EPYC, Intel Xeon).", "r²SCAN+rVV10 single point of a molecule in VASP, after a rough start in RPBE, 3 runs (2 to 5 atoms): 199 to 624 s each on 8 vCPUs (AMD EPYC, Intel Xeon).", "r²SCAN+rVV10 search for saddles and their ends in VASP, with the learned potential PET-MAD choosing the steps, 2 runs (77 atoms): 18,001 to 20,933 s each on 32 vCPUs (Intel Xeon).", "search for the lowest product with the learned potential PET-MAD and D3(BJ) (77 atoms): 76 s on 16 vCPUs (AMD EPYC).", "first guesses at the step's saddles with the learned potential PET-MAD and D3(BJ) (77 atoms): 212 s on 16 vCPUs (AMD EPYC).", "relaxations with a learned potential, and not DFT (72 atoms): 13 s on one shared H100.", "checks of the proposed structures with the learned potential PET-MAD and D3(BJ) (77 atoms): 28 s on 8 vCPUs (AMD EPYC).", "rev-vdW-DF2 single point of a molecule in VASP, after a rough start in RPBE, 2 runs (2 to 5 atoms): 129 to 1,424 s each on 8 vCPUs (AMD EPYC, Intel Xeon).", "RPBE single point of a molecule in VASP, after a rough start in RPBE, 2 runs (2 to 5 atoms): 41 to 283 s each on 8 vCPUs (AMD EPYC).", "HSE06-D3(BJ) single point of a molecule in VASP, after a rough start in RPBE, 2 runs (2 to 5 atoms): 43 to 54 s each on 8 vCPUs (AMD EPYC, Intel Xeon).", "rev-vdW-DF2 single point in VASP, after a rough start in RPBE, 6 runs (72 to 77 atoms): 250 to 726 s each on 16 vCPUs (AMD EPYC, Intel Xeon).", "RPBE single point in VASP, after a rough start in RPBE, 6 runs (72 to 77 atoms): 121 to 407 s each on 16 vCPUs (AMD EPYC, Intel Xeon).", "HSE06-D3(BJ) single point in VASP, after a rough start in RPBE, 6 runs (72 to 77 atoms): 639 to 7,568 s each on 32 vCPUs (AMD EPYC, Intel Xeon).", "r²SCAN+rVV10 force constants by finite differences in VASP, 6 runs (72 to 77 atoms): 5,093 to 9,739 s each on 32 vCPUs (AMD EPYC, Intel Xeon).", "r²SCAN+rVV10 force constants by finite differences in VASP, 2 runs (2 to 5 atoms): 281 to 904 s each on 8 vCPUs (AMD EPYC).", "search for open lines to the bond with the learned potential PET-MAD and D3(BJ) (77 atoms): 499 s on 16 vCPUs (AMD EPYC)."]}